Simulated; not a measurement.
{"material": "amorphous Hf₀.₆Nb₀.₄O₂.₂ on 4H-SiC", "family": "amorphous insulators on GaN and silicon carbide", "design": {"channel": "4H-SiC", "host": "Hf", "guest": "Nb", "share": 0.4, "nitrogen": 0}, "what": "one periodic stack of amorphous Hf₀.₆Nb₀.₄O₂.₂ and 4H-SiC(0001), with two interfaces", "formula": "Hf18Nb12C120H24O78Si120", "method": "Quenched from the melt with the learned potential PET-MAD, and partly relaxed in r²SCAN with the channel's inner planes held. The barriers use this stack's line-up, HSE06 edges for the channel, and dielectric-dependent PBE0 edges for the vibrating glass. The channel is two mirrored halves, whose backs are capped with hydrogen and face each other across a gap.", "check_against_measurements": {"summary": "Barriers for holes were compared with 18 photoemission values from three groups, mostly of simple oxides on GaN. A change of insulator within one group's values was 0.63 eV off, against 1.03 eV for predicting no change, but among the metal oxides alone it was hardly better than predicting no change. Barriers for electrons failed the same check (1.6 eV off, no better than no change), and oxynitrides, the interface's own dipole and the other properties are unchecked.", "properties": {"barrier for holes": {"bar": "missed, with an error in a change of 0.63 eV, where 0.5 was allowed and predicting no change gives 1.03", "least_change_taken_as_resolved": "0.65 eV"}}, "failed": {"barrier for electrons": "an error in a change of 1.63 eV, against a bar of 0.50 and 1.60 for predicting no change"}}, "known_limit": "Against 12 measured cases on GaN and SiC, ten of this method's conduction edges were within about 0.8 eV, as often high as low. MgO's was about 3 eV too low, and that of an oxide of Al and Ti 1.5 eV too high. So a change in the barrier for electrons between insulators was no better than predicting none.", "caveats": ["By our own rule, a cell is partly crystallised if its cations' strongest Bragg peak is over half a perfect crystal's. Glassy ones have 0.15 to 0.4 of it, and some lie between.", "The hybrid's gaps of these glasses can miss those of real films by about 2 eV either way. Silica's is 9.9 eV against a measured 8.9 (Afanas'ev and Stesmans, 2000), and MgO's barriers on GaN are 2.3 eV for holes and 0.1 for electrons, against a measured 1.2 and 2.8 (Supardan and colleagues, 2019)."], "against_photoemission": "This very pair wasn't compared. In the check's HfO₂ on 4H-SiC, the insulator's conduction edge over the channel's valence edge is 0.23 eV above one group's measured value, and the barrier for holes is 0.57 eV above one group's measured value. This design may miss by another amount.", "quench_ps": 13.8, "partly_crystallised": false, "strongest_bragg_peak_of_the_cations": 0.274, "barriers_ev": {"electrons": 0.167, "holes": 2.21}, "r2scan_gap_at_one_k_point_ev": 2.119, "largest_force_left_ev_angstrom": 0.105, "structure_from_learned_potential": {"lattice_angstrom": [[9.228, 5.328, 0.0], [-9.228, 5.328, 0.0], [0.0, 0.0, 44.626]], "sites_fractional": [["Si", 0.0008, 0.5054, 0.6153], ["Si", 0.1642, 0.8357, 0.6132], ["Si", 0.0038, 0.0082, 0.6135], ["Si", 0.1669, 0.34, 0.6148], ["Si", 0.3324, 0.673, 0.6146], ["Si", 0.3349, 0.1752, 0.6125], ["Si", 0.4972, 0.5056, 0.6138], ["Si", 0.6662, 0.8404, 0.614], ["Si", 0.5001, 0.0032, 0.6127], ["Si", 0.6688, 0.3349, 0.6184], ["Si", 0.8353, 0.6829, 0.6165], ["Si", 0.8365, 0.1699, 0.6132], ["C", 0.166, 0.6705, 0.5999], ["C", 0.3326, 0.0038, 0.5997], ["C", 0.1681, 0.1747, 0.5995], ["C", 0.3311, 0.5055, 0.5999], ["C", 0.4986, 0.8367, 0.5993], ["C", 0.5055, 0.3402, 0.601], ["C", 0.6661, 0.6721, 0.6008], ["C", 0.8349, 0.003, 0.5994], ["C", 0.6681, 0.1709, 0.6008], ["C", 0.8322, 0.5071, 0.6034], ["C", 0.0016, 0.8401, 0.5997], ["C", 0.0006, 0.339, 0.6001], ["Si", 0.1665, 0.667, 0.5578], ["Si", 0.3329, 0.0001, 0.5575], ["Si", 0.1667, 0.1682, 0.5575], ["Si", 0.3325, 0.5008, 0.5578], ["Si", 0.4995, 0.8335, 0.5575], ["Si", 0.502, 0.3349, 0.5583], ["Si", 0.6668, 0.6675, 0.5582], ["Si", 0.8335, 0.0002, 0.5575], ["Si", 0.667, 0.1679, 0.5581], ["Si", 0.8324, 0.5012, 0.5593], ["Si", 1.0, 0.8341, 0.5576], ["Si", 0.0004, 0.3346, 0.5579], ["C", 0.1667, 0.5, 0.5437], ["C", 0.3333, 0.8333, 0.5437], ["C", 0.1667, 1.0, 0.5437], ["C", 0.3333, 0.3333, 0.5437], ["C", 0.5, 0.6667, 0.5437], ["C", 0.5, 0.1667, 0.5437], ["C", 0.6667, 0.5, 0.5437], ["C", 0.8333, 0.8333, 0.5437], ["C", 0.6667, 1.0, 0.5437], ["C", 0.8333, 0.3333, 0.5437], ["C", 0.0, 0.6667, 0.5437], ["C", 0.0, 0.1667, 0.5437], ["Si", 0.1667, 0.5, 0.5012], ["Si", 0.3333, 0.8333, 0.5012], ["Si", 0.1667, 1.0, 0.5012], ["Si", 0.3333, 0.3333, 0.5012], ["Si", 0.5, 0.6667, 0.5012], ["Si", 0.5, 0.1667, 0.5012], ["Si", 0.6667, 0.5, 0.5012], ["Si", 0.8333, 0.8333, 0.5012], ["Si", 0.6667, 1.0, 0.5012], ["Si", 0.8333, 0.3333, 0.5012], ["Si", 0.0, 0.6667, 0.5012], ["Si", 0.0, 0.1667, 0.5012], ["C", 0.1667, 0.6667, 0.4871], ["C", 0.3333, 0.0, 0.4871], ["C", 0.1667, 0.1667, 0.4871], ["C", 0.3333, 0.5, 0.4871], ["C", 0.5, 0.8333, 0.4871], ["C", 0.5, 0.3333, 0.4871], ["C", 0.6667, 0.6667, 0.4871], ["C", 0.8333, 0.0, 0.4871], ["C", 0.6667, 0.1667, 0.4871], ["C", 0.8333, 0.5, 0.4871], ["C", 0.0, 0.8333, 0.4871], ["C", 0.0, 0.3333, 0.4871], ["Si", 0.1667, 0.6667, 0.4448], ["Si", 0.3333, 0.0, 0.4448], ["Si", 0.1667, 0.1667, 0.4448], ["Si", 0.3333, 0.5, 0.4448], ["Si", 0.5, 0.8333, 0.4448], ["Si", 0.5, 0.3333, 0.4448], ["Si", 0.6667, 0.6667, 0.4448], ["Si", 0.8333, 0.0, 0.4448], ["Si", 0.6667, 0.1667, 0.4448], ["Si", 0.8333, 0.5, 0.4448], ["Si", 0.0, 0.8333, 0.4448], ["Si", 0.0, 0.3333, 0.4448], ["C", 1.0, 0.5, 0.4308], ["C", 0.1667, 0.8333, 0.4308], ["C", 0.0, 0.0, 0.4308], ["C", 0.1667, 0.3333, 0.4308], ["C", 0.3333, 0.6667, 0.4308], ["C", 0.3333, 0.1667, 0.4308], ["C", 0.5, 0.5, 0.4308], ["C", 0.6667, 0.8333, 0.4308], ["C", 0.5, 1.0, 0.4308], ["C", 0.6667, 0.3333, 0.4308], ["C", 0.8333, 0.6667, 0.4308], ["C", 0.8333, 0.1667, 0.4308], ["Si", 1.0, 0.5, 0.3884], ["Si", 0.1667, 0.8333, 0.3884], ["Si", 0.0, 0.0, 0.3884], ["Si", 0.1667, 0.3333, 0.3884], ["Si", 0.3333, 0.6667, 0.3884], ["Si", 0.3333, 0.1667, 0.3884], ["Si", 0.5, 0.5, 0.3884], ["Si", 0.6667, 0.8333, 0.3884], ["Si", 0.5, 1.0, 0.3884], ["Si", 0.6667, 0.3333, 0.3884], ["Si", 0.8333, 0.6667, 0.3884], ["Si", 0.8333, 0.1667, 0.3884], ["C", 0.1667, 0.6667, 0.3743], ["C", 0.3333, 0.0, 0.3743], ["C", 0.1667, 0.1667, 0.3743], ["C", 0.3333, 0.5, 0.3743], ["C", 0.5, 0.8333, 0.3743], ["C", 0.5, 0.3333, 0.3743], ["C", 0.6667, 0.6667, 0.3743], ["C", 0.8333, 0.0, 0.3743], ["C", 0.6667, 0.1667, 0.3743], ["C", 0.8333, 0.5, 0.3743], ["C", 0.0, 0.8333, 0.3743], ["C", 0.0, 0.3333, 0.3743], ["H", 0.1667, 0.6667, 0.3503], ["H", 0.3333, 0.0, 0.3503], ["H", 0.1667, 0.1667, 0.3503], ["H", 0.3333, 0.5, 0.3503], ["H", 0.5, 0.8333, 0.3503], ["H", 0.5, 0.3333, 0.3503], ["H", 0.6667, 0.6667, 0.3503], ["H", 0.8333, 0.0, 0.3503], ["H", 0.6667, 0.1667, 0.3503], ["H", 0.8333, 0.5, 0.3503], ["H", 0.0, 0.8333, 0.3503], ["H", 0.0, 0.3333, 0.3503], ["Si", 0.999, 0.5042, 0.0001], ["Si", 0.1655, 0.8328, 0.0003], ["Si", 0.998, 0.0055, 0.9997], ["Si", 0.1668, 0.3396, 0.0018], ["Si", 0.3367, 0.671, 0.0002], ["Si", 0.3296, 0.1666, 0.0005], ["Si", 0.5001, 0.4999, 0.9982], ["Si", 0.6685, 0.8377, 0.9986], ["Si", 0.4993, 0.0002, 0.0022], ["Si", 0.6647, 0.3343, 0.0002], ["Si", 0.8288, 0.6637, 0.9975], ["Si", 0.828, 0.1681, 0.999], ["C", 0.1675, 0.6683, 0.0146], ["C", 0.3308, 0.0004, 0.0143], ["C", 0.165, 0.1695, 0.0145], ["C", 0.3356, 0.5034, 0.0137], ["C", 0.5023, 0.8354, 0.0148], ["C", 0.4974, 0.333, 0.0138], ["C", 0.666, 0.6681, 0.0126], ["C", 0.833, 0.0039, 0.0139], ["C", 0.6648, 0.1688, 0.0147], ["C", 0.831, 0.5014, 0.0141], ["C", 0.997, 0.8344, 0.0119], ["C", 0.9972, 0.3352, 0.0133], ["Si", 0.1669, 0.667, 0.0565], ["Si", 0.3327, 0.0, 0.0566], ["Si", 0.1662, 0.167, 0.0567], ["Si", 0.3343, 0.5009, 0.0563], ["Si", 0.5008, 0.8334, 0.0566], ["Si", 0.4996, 0.3334, 0.0562], ["Si", 0.6667, 0.6668, 0.0555], ["Si", 0.8332, 0.0006, 0.0561], ["Si", 0.6667, 0.1672, 0.0567], ["Si", 0.8328, 0.5005, 0.0562], ["Si", 0.9988, 0.8331, 0.0556], ["Si", 0.9991, 0.3334, 0.0562], ["C", 0.1667, 0.5, 0.0704], ["C", 0.3333, 0.8333, 0.0704], ["C", 0.1667, 1.0, 0.0704], ["C", 0.3333, 0.3333, 0.0704], ["C", 0.5, 0.6667, 0.0704], ["C", 0.5, 0.1667, 0.0704], ["C", 0.6667, 0.5, 0.0704], ["C", 0.8333, 0.8333, 0.0704], ["C", 0.6667, 1.0, 0.0704], ["C", 0.8333, 0.3333, 0.0704], ["C", 0.0, 0.6667, 0.0704], ["C", 0.0, 0.1667, 0.0704], ["Si", 0.1667, 0.5, 0.1128], ["Si", 0.3333, 0.8333, 0.1128], ["Si", 0.1667, 1.0, 0.1128], ["Si", 0.3333, 0.3333, 0.1128], ["Si", 0.5, 0.6667, 0.1128], ["Si", 0.5, 0.1667, 0.1128], ["Si", 0.6667, 0.5, 0.1128], ["Si", 0.8333, 0.8333, 0.1128], ["Si", 0.6667, 1.0, 0.1128], ["Si", 0.8333, 0.3333, 0.1128], ["Si", 0.0, 0.6667, 0.1128], ["Si", 0.0, 0.1667, 0.1128], ["C", 0.1667, 0.6667, 0.127], ["C", 0.3333, 0.0, 0.127], ["C", 0.1667, 0.1667, 0.127], ["C", 0.3333, 0.5, 0.127], ["C", 0.5, 0.8333, 0.127], ["C", 0.5, 0.3333, 0.127], ["C", 0.6667, 0.6667, 0.127], ["C", 0.8333, 0.0, 0.127], ["C", 0.6667, 0.1667, 0.127], ["C", 0.8333, 0.5, 0.127], ["C", 0.0, 0.8333, 0.127], ["C", 0.0, 0.3333, 0.127], ["Si", 0.1667, 0.6667, 0.1693], ["Si", 0.3333, 0.0, 0.1693], ["Si", 0.1667, 0.1667, 0.1693], ["Si", 0.3333, 0.5, 0.1693], ["Si", 0.5, 0.8333, 0.1693], ["Si", 0.5, 0.3333, 0.1693], ["Si", 0.6667, 0.6667, 0.1693], ["Si", 0.8333, 0.0, 0.1693], ["Si", 0.6667, 0.1667, 0.1693], ["Si", 0.8333, 0.5, 0.1693], ["Si", 0.0, 0.8333, 0.1693], ["Si", 0.0, 0.3333, 0.1693], ["C", 1.0, 0.5, 0.1833], ["C", 0.1667, 0.8333, 0.1833], ["C", 0.0, 0.0, 0.1833], ["C", 0.1667, 0.3333, 0.1833], ["C", 0.3333, 0.6667, 0.1833], ["C", 0.3333, 0.1667, 0.1833], ["C", 0.5, 0.5, 0.1833], ["C", 0.6667, 0.8333, 0.1833], ["C", 0.5, 1.0, 0.1833], ["C", 0.6667, 0.3333, 0.1833], ["C", 0.8333, 0.6667, 0.1833], ["C", 0.8333, 0.1667, 0.1833], ["Si", 1.0, 0.5, 0.2257], ["Si", 0.1667, 0.8333, 0.2257], ["Si", 0.0, 0.0, 0.2257], ["Si", 0.1667, 0.3333, 0.2257], ["Si", 0.3333, 0.6667, 0.2257], ["Si", 0.3333, 0.1667, 0.2257], ["Si", 0.5, 0.5, 0.2257], ["Si", 0.6667, 0.8333, 0.2257], ["Si", 0.5, 1.0, 0.2257], ["Si", 0.6667, 0.3333, 0.2257], ["Si", 0.8333, 0.6667, 0.2257], ["Si", 0.8333, 0.1667, 0.2257], ["C", 0.1667, 0.6667, 0.2398], ["C", 0.3333, 0.0, 0.2398], ["C", 0.1667, 0.1667, 0.2398], ["C", 0.3333, 0.5, 0.2398], ["C", 0.5, 0.8333, 0.2398], ["C", 0.5, 0.3333, 0.2398], ["C", 0.6667, 0.6667, 0.2398], ["C", 0.8333, 0.0, 0.2398], ["C", 0.6667, 0.1667, 0.2398], ["C", 0.8333, 0.5, 0.2398], ["C", 0.0, 0.8333, 0.2398], ["C", 0.0, 0.3333, 0.2398], ["H", 0.1667, 0.6667, 0.2638], ["H", 0.3333, 0.0, 0.2638], ["H", 0.1667, 0.1667, 0.2638], ["H", 0.3333, 0.5, 0.2638], ["H", 0.5, 0.8333, 0.2638], ["H", 0.5, 0.3333, 0.2638], ["H", 0.6667, 0.6667, 0.2638], ["H", 0.8333, 0.0, 0.2638], ["H", 0.6667, 0.1667, 0.2638], ["H", 0.8333, 0.5, 0.2638], ["H", 0.0, 0.8333, 0.2638], ["H", 0.0, 0.3333, 0.2638], ["Hf", 0.0624, 0.961, 0.7687], ["O", 0.8487, 0.7377, 0.6515], ["O", 0.4103, 0.0052, 0.9134], ["O", 0.888, 0.2631, 0.703], ["O", 0.7872, 0.6807, 0.8523], ["Hf", 0.688, 0.2421, 0.6967], ["O", 0.6813, 0.9982, 0.8262], ["O", 0.8224, 0.6436, 0.9604], ["O", 0.3983, 0.4543, 0.808], ["Nb", 0.9653, 0.8747, 0.6844], ["O", 0.5087, 0.2506, 0.8072], ["O", 0.2536, 0.7072, 0.8318], ["O", 0.4395, 0.3834, 0.7019], ["O", 0.3425, 0.4883, 0.746], ["Nb", 0.217, 0.5664, 0.7472], ["O", 0.0032, 0.0314, 0.9623], ["O", 0.1634, 0.014, 0.6959], ["O", 0.3915, 0.0074, 0.8529], ["O", 0.5978, 0.015, 0.708], ["O", 0.3183, 0.8442, 0.6983], ["O", 0.6058, 0.1443, 0.7609], ["O", 0.5544, 0.755, 0.7845], ["O", 0.6731, 0.3142, 0.6554], ["Hf", 0.329, 0.0183, 0.6729], ["O", 0.3509, 0.7566, 0.7498], ["O", 0.8052, 0.1613, 0.9627], ["O", 0.209, 0.0264, 0.8061], ["O", 0.014, 0.5154, 0.6515], ["Nb", 0.6341, 0.3214, 0.7722], ["Hf", 0.5541, 0.5431, 0.8497], ["Nb", 0.1553, 0.2248, 0.8679], ["Nb", 0.1768, 0.2035, 0.9407], ["O", 0.3492, 0.6882, 0.9641], ["Hf", 0.4254, 0.9689, 0.7419], ["O", 0.0275, 0.1544, 0.9113], ["Nb", 0.8726, 0.6294, 0.8174], ["O", 0.4541, 0.1443, 0.7079], ["O", 0.1659, 0.3413, 0.652], ["Hf", 0.5137, 0.8422, 0.6794], ["O", 0.4618, 0.3342, 0.7604], ["Hf", 0.3187, 0.819, 0.9376], ["O", 0.1601, 0.8342, 0.6508], ["Hf", 0.0995, 0.4828, 0.8294], ["O", 0.7959, 0.8557, 0.902], ["O", 0.1478, 0.5053, 0.786], ["Hf", 0.6164, 0.152, 0.9348], ["O", 0.6958, 0.6137, 0.7462], ["Hf", 0.8834, 0.6247, 0.7399], ["O", 0.9473, 0.0525, 0.8579], ["Hf", 0.5294, 0.5709, 0.7699], ["Nb", 0.8805, 0.0897, 0.8208], ["O", 0.3874, 0.919, 0.7945], ["O", 0.2047, 0.5245, 0.7011], ["O", 0.9596, 0.6891, 0.6956], ["O", 0.6648, 0.5546, 0.8076], ["Hf", 0.9457, 0.8599, 0.8762], ["Nb", 0.9845, 0.1886, 0.6817], ["O", 0.9989, 0.5191, 0.9641], ["Nb", 0.2522, 0.8929, 0.8259], ["O", 0.3058, 0.1588, 0.9635], ["O", 0.1901, 0.19, 0.7666], ["Hf", 0.8159, 0.9979, 0.9312], ["Nb", 0.9863, 0.6365, 0.9313], ["O", 0.1665, 0.0379, 0.8763], ["O", 0.5715, 0.5301, 0.8933], ["O", 0.1632, 0.262, 0.7047], ["O", 0.1741, 0.3448, 0.9642], ["O", 0.659, 0.3284, 0.9633], ["O", 0.169, 0.8251, 0.9632], ["O", 0.7054, 0.0724, 0.9096], ["O", 0.5027, 0.6903, 0.8483], ["O", 0.1458, 0.2193, 0.8248], ["O", 0.4922, 0.9953, 0.9654], ["O", 0.5075, 0.4895, 0.962], ["O", 0.7259, 0.3917, 0.7274], ["O", 0.3388, 0.1758, 0.6486], ["O", 0.5612, 0.2782, 0.9092], ["O", 0.1508, 0.399, 0.8657], ["O", 0.2645, 0.009, 0.7486], ["O", 0.4732, 0.506, 0.6496], ["O", 0.8882, 0.9966, 0.6975], ["Hf", 0.301, 0.21, 0.7262], ["O", 0.3315, 0.6845, 0.6517], ["O", 0.8237, 0.4737, 0.7813], ["Nb", 0.3555, 0.4767, 0.6842], ["O", 0.0458, 0.7978, 0.8391], ["O", 0.9113, 0.9919, 0.7897], ["O", 0.9351, 0.517, 0.8366], ["O", 0.014, 0.8054, 0.912], ["Hf", 0.4927, 0.8201, 0.818], ["Hf", 0.6363, 0.4805, 0.9297], ["O", 0.8527, 0.1707, 0.6493], ["O", 0.0574, 0.5882, 0.7315], ["O", 0.163, 0.6663, 0.9137], ["Hf", 0.1264, 0.6499, 0.6842], ["O", 0.4878, 0.6646, 0.6986], ["O", 0.9311, 0.2787, 0.8169], ["O", 0.9831, 0.7455, 0.7824], ["O", 0.2974, 0.2688, 0.9066], ["O", 0.3735, 0.292, 0.8528], ["O", 0.684, 0.855, 0.9626], ["Hf", 0.3842, 0.141, 0.8844], ["O", 0.8281, 0.5041, 0.9113], ["Nb", 0.3263, 0.2548, 0.8023], ["O", 0.9544, 0.8504, 0.7324], ["O", 0.6564, 0.8552, 0.6499], ["O", 0.489, 0.9964, 0.6499], ["O", 0.0142, 0.0231, 0.6501]]}, "structure_after_r2scan": {"lattice_angstrom": [[9.228, 5.328, 0.0], [-9.228, 5.328, 0.0], [0.0, 0.0, 44.626]], "sites_fractional": [["Si", 0.0007, 0.501, 0.6149], ["Si", 0.1631, 0.831, 0.6129], ["Si", 0.0032, 0.0038, 0.6134], ["Si", 0.1662, 0.3351, 0.6146], ["Si", 0.332, 0.6688, 0.6141], ["Si", 0.3345, 0.1708, 0.6127], ["Si", 0.4966, 0.5007, 0.6135], ["Si", 0.6663, 0.8359, 0.6135], ["Si", 0.5012, 0.9996, 0.6125], ["Si", 0.6687, 0.3308, 0.618], ["Si", 0.8347, 0.6775, 0.6162], ["Si", 0.836, 0.1659, 0.6134], ["C", 0.1657, 0.6668, 0.5998], ["C", 0.3326, 1.0, 0.6], ["C", 0.1679, 0.1705, 0.5996], ["C", 0.3308, 0.5016, 0.5999], ["C", 0.4988, 0.8332, 0.5992], ["C", 0.5046, 0.336, 0.601], ["C", 0.6657, 0.6678, 0.6008], ["C", 0.8347, 0.9998, 0.5995], ["C", 0.6684, 0.1675, 0.6007], ["C", 0.8324, 0.5035, 0.6033], ["C", 0.0009, 0.8361, 0.5997], ["C", 0.0001, 0.335, 0.6001], ["Si", 0.1664, 0.6664, 0.5576], ["Si", 0.3328, 0.9995, 0.5575], ["Si", 0.1667, 0.1676, 0.5575], ["Si", 0.3323, 0.5001, 0.5577], ["Si", 0.4995, 0.8329, 0.5574], ["Si", 0.5018, 0.3341, 0.5582], ["Si", 0.6667, 0.6666, 0.5581], ["Si", 0.8336, 0.9998, 0.5575], ["Si", 0.6671, 0.1673, 0.558], ["Si", 0.8324, 0.5005, 0.5591], ["Si", 0.9999, 0.8335, 0.5576], ["Si", 0.0003, 0.3337, 0.5579], ["C", 0.1667, 0.5, 0.5437], ["C", 0.3333, 0.8333, 0.5437], ["C", 0.1667, 1.0, 0.5437], ["C", 0.3333, 0.3333, 0.5437], ["C", 0.5, 0.6667, 0.5437], ["C", 0.5, 0.1667, 0.5437], ["C", 0.6667, 0.5, 0.5437], ["C", 0.8333, 0.8333, 0.5437], ["C", 0.6667, 1.0, 0.5437], ["C", 0.8333, 0.3333, 0.5437], ["C", 0.0, 0.6667, 0.5437], ["C", 0.0, 0.1667, 0.5437], ["Si", 0.1667, 0.5, 0.5012], ["Si", 0.3333, 0.8333, 0.5012], ["Si", 0.1667, 1.0, 0.5012], ["Si", 0.3333, 0.3333, 0.5012], ["Si", 0.5, 0.6667, 0.5012], ["Si", 0.5, 0.1667, 0.5012], ["Si", 0.6667, 0.5, 0.5012], ["Si", 0.8333, 0.8333, 0.5012], ["Si", 0.6667, 1.0, 0.5012], ["Si", 0.8333, 0.3333, 0.5012], ["Si", 0.0, 0.6667, 0.5012], ["Si", 0.0, 0.1667, 0.5012], ["C", 0.1667, 0.6667, 0.4871], ["C", 0.3333, 0.0, 0.4871], ["C", 0.1667, 0.1667, 0.4871], ["C", 0.3333, 0.5, 0.4871], ["C", 0.5, 0.8333, 0.4871], ["C", 0.5, 0.3333, 0.4871], ["C", 0.6667, 0.6667, 0.4871], ["C", 0.8333, 0.0, 0.4871], ["C", 0.6667, 0.1667, 0.4871], ["C", 0.8333, 0.5, 0.4871], ["C", 0.0, 0.8333, 0.4871], ["C", 0.0, 0.3333, 0.4871], ["Si", 0.1667, 0.6667, 0.4448], ["Si", 0.3333, 0.0, 0.4448], ["Si", 0.1667, 0.1667, 0.4448], ["Si", 0.3333, 0.5, 0.4448], ["Si", 0.5, 0.8333, 0.4448], ["Si", 0.5, 0.3333, 0.4448], ["Si", 0.6667, 0.6667, 0.4448], ["Si", 0.8333, 0.0, 0.4448], ["Si", 0.6667, 0.1667, 0.4448], ["Si", 0.8333, 0.5, 0.4448], ["Si", 0.0, 0.8333, 0.4448], ["Si", 0.0, 0.3333, 0.4448], ["C", 1.0, 0.5, 0.4308], ["C", 0.1667, 0.8333, 0.4308], ["C", 0.0, 0.0, 0.4308], ["C", 0.1667, 0.3333, 0.4308], ["C", 0.3333, 0.6667, 0.4308], ["C", 0.3333, 0.1667, 0.4308], ["C", 0.5, 0.5, 0.4308], ["C", 0.6667, 0.8333, 0.4308], ["C", 0.5, 1.0, 0.4308], ["C", 0.6667, 0.3333, 0.4308], ["C", 0.8333, 0.6667, 0.4308], ["C", 0.8333, 0.1667, 0.4308], ["Si", 1.0, 0.5, 0.3884], ["Si", 0.1667, 0.8333, 0.3884], ["Si", 0.0, 0.0, 0.3884], ["Si", 0.1667, 0.3333, 0.3884], ["Si", 0.3333, 0.6667, 0.3884], ["Si", 0.3333, 0.1667, 0.3884], ["Si", 0.5, 0.5, 0.3884], ["Si", 0.6667, 0.8333, 0.3884], ["Si", 0.5, 1.0, 0.3884], ["Si", 0.6667, 0.3333, 0.3884], ["Si", 0.8333, 0.6667, 0.3884], ["Si", 0.8333, 0.1667, 0.3884], ["C", 0.1667, 0.6667, 0.3743], ["C", 0.3333, 0.0, 0.3743], ["C", 0.1667, 0.1667, 0.3743], ["C", 0.3333, 0.5, 0.3743], ["C", 0.5, 0.8333, 0.3743], ["C", 0.5, 0.3333, 0.3743], ["C", 0.6667, 0.6667, 0.3743], ["C", 0.8333, 0.0, 0.3743], ["C", 0.6667, 0.1667, 0.3743], ["C", 0.8333, 0.5, 0.3743], ["C", 0.0, 0.8333, 0.3743], ["C", 0.0, 0.3333, 0.3743], ["H", 0.1667, 0.6667, 0.3503], ["H", 0.3333, 0.0, 0.3503], ["H", 0.1667, 0.1667, 0.3503], ["H", 0.3333, 0.5, 0.3503], ["H", 0.5, 0.8333, 0.3503], ["H", 0.5, 0.3333, 0.3503], ["H", 0.6667, 0.6667, 0.3503], ["H", 0.8333, 0.0, 0.3503], ["H", 0.6667, 0.1667, 0.3503], ["H", 0.8333, 0.5, 0.3503], ["H", 0.0, 0.8333, 0.3503], ["H", 0.0, 0.3333, 0.3503], ["Si", 0.9996, 0.5, 0.0003], ["Si", 0.1666, 0.829, 0.0005], ["Si", 0.9987, 0.0011, 0.0001], ["Si", 0.1674, 0.3354, 0.0013], ["Si", 0.3371, 0.6667, 0.0006], ["Si", 0.3306, 0.1627, 0.0009], ["Si", 0.5014, 0.4964, 0.9981], ["Si", 0.6687, 0.8334, 0.9987], ["Si", 0.4996, 0.9963, 0.0024], ["Si", 0.6653, 0.33, 0.0003], ["Si", 0.8296, 0.66, 0.9978], ["Si", 0.8287, 0.1639, 0.999], ["C", 0.1678, 0.6647, 0.0146], ["C", 0.3313, 0.997, 0.0144], ["C", 0.1656, 0.1662, 0.0145], ["C", 0.3358, 0.4992, 0.0135], ["C", 0.5028, 0.8319, 0.0148], ["C", 0.4983, 0.3299, 0.0138], ["C", 0.6665, 0.6648, 0.0126], ["C", 0.8335, 0.0001, 0.0139], ["C", 0.6655, 0.1651, 0.0146], ["C", 0.8316, 0.4977, 0.0141], ["C", 0.9981, 0.831, 0.0119], ["C", 0.9981, 0.3315, 0.0131], ["Si", 0.1669, 0.6663, 0.0565], ["Si", 0.3328, 0.9994, 0.0567], ["Si", 0.1662, 0.1666, 0.0567], ["Si", 0.3343, 0.5001, 0.0562], ["Si", 0.5009, 0.8329, 0.0566], ["Si", 0.4997, 0.3329, 0.0562], ["Si", 0.6667, 0.6662, 0.0555], ["Si", 0.8332, 0.0001, 0.0561], ["Si", 0.6668, 0.1666, 0.0566], ["Si", 0.8327, 0.4998, 0.0562], ["Si", 0.9989, 0.8324, 0.0557], ["Si", 0.9992, 0.3327, 0.0561], ["C", 0.1667, 0.5, 0.0704], ["C", 0.3333, 0.8333, 0.0704], ["C", 0.1667, 1.0, 0.0704], ["C", 0.3333, 0.3333, 0.0704], ["C", 0.5, 0.6667, 0.0704], ["C", 0.5, 0.1667, 0.0704], ["C", 0.6667, 0.5, 0.0704], ["C", 0.8333, 0.8333, 0.0704], ["C", 0.6667, 1.0, 0.0704], ["C", 0.8333, 0.3333, 0.0704], ["C", 0.0, 0.6667, 0.0704], ["C", 0.0, 0.1667, 0.0704], ["Si", 0.1667, 0.5, 0.1128], ["Si", 0.3333, 0.8333, 0.1128], ["Si", 0.1667, 1.0, 0.1128], ["Si", 0.3333, 0.3333, 0.1128], ["Si", 0.5, 0.6667, 0.1128], ["Si", 0.5, 0.1667, 0.1128], ["Si", 0.6667, 0.5, 0.1128], ["Si", 0.8333, 0.8333, 0.1128], ["Si", 0.6667, 1.0, 0.1128], ["Si", 0.8333, 0.3333, 0.1128], ["Si", 0.0, 0.6667, 0.1128], ["Si", 0.0, 0.1667, 0.1128], ["C", 0.1667, 0.6667, 0.127], ["C", 0.3333, 0.0, 0.127], ["C", 0.1667, 0.1667, 0.127], ["C", 0.3333, 0.5, 0.127], ["C", 0.5, 0.8333, 0.127], ["C", 0.5, 0.3333, 0.127], ["C", 0.6667, 0.6667, 0.127], ["C", 0.8333, 0.0, 0.127], ["C", 0.6667, 0.1667, 0.127], ["C", 0.8333, 0.5, 0.127], ["C", 0.0, 0.8333, 0.127], ["C", 0.0, 0.3333, 0.127], ["Si", 0.1667, 0.6667, 0.1693], ["Si", 0.3333, 0.0, 0.1693], ["Si", 0.1667, 0.1667, 0.1693], ["Si", 0.3333, 0.5, 0.1693], ["Si", 0.5, 0.8333, 0.1693], ["Si", 0.5, 0.3333, 0.1693], ["Si", 0.6667, 0.6667, 0.1693], ["Si", 0.8333, 0.0, 0.1693], ["Si", 0.6667, 0.1667, 0.1693], ["Si", 0.8333, 0.5, 0.1693], ["Si", 0.0, 0.8333, 0.1693], ["Si", 0.0, 0.3333, 0.1693], ["C", 1.0, 0.5, 0.1833], ["C", 0.1667, 0.8333, 0.1833], ["C", 0.0, 0.0, 0.1833], ["C", 0.1667, 0.3333, 0.1833], ["C", 0.3333, 0.6667, 0.1833], ["C", 0.3333, 0.1667, 0.1833], ["C", 0.5, 0.5, 0.1833], ["C", 0.6667, 0.8333, 0.1833], ["C", 0.5, 1.0, 0.1833], ["C", 0.6667, 0.3333, 0.1833], ["C", 0.8333, 0.6667, 0.1833], ["C", 0.8333, 0.1667, 0.1833], ["Si", 1.0, 0.5, 0.2257], ["Si", 0.1667, 0.8333, 0.2257], ["Si", 0.0, 0.0, 0.2257], ["Si", 0.1667, 0.3333, 0.2257], ["Si", 0.3333, 0.6667, 0.2257], ["Si", 0.3333, 0.1667, 0.2257], ["Si", 0.5, 0.5, 0.2257], ["Si", 0.6667, 0.8333, 0.2257], ["Si", 0.5, 1.0, 0.2257], ["Si", 0.6667, 0.3333, 0.2257], ["Si", 0.8333, 0.6667, 0.2257], ["Si", 0.8333, 0.1667, 0.2257], ["C", 0.1667, 0.6667, 0.2398], ["C", 0.3333, 0.0, 0.2398], ["C", 0.1667, 0.1667, 0.2398], ["C", 0.3333, 0.5, 0.2398], ["C", 0.5, 0.8333, 0.2398], ["C", 0.5, 0.3333, 0.2398], ["C", 0.6667, 0.6667, 0.2398], ["C", 0.8333, 0.0, 0.2398], ["C", 0.6667, 0.1667, 0.2398], ["C", 0.8333, 0.5, 0.2398], ["C", 0.0, 0.8333, 0.2398], ["C", 0.0, 0.3333, 0.2398], ["H", 0.1667, 0.6667, 0.2638], ["H", 0.3333, 0.0, 0.2638], ["H", 0.1667, 0.1667, 0.2638], ["H", 0.3333, 0.5, 0.2638], ["H", 0.5, 0.8333, 0.2638], ["H", 0.5, 0.3333, 0.2638], ["H", 0.6667, 0.6667, 0.2638], ["H", 0.8333, 0.0, 0.2638], ["H", 0.6667, 0.1667, 0.2638], ["H", 0.8333, 0.5, 0.2638], ["H", 0.0, 0.8333, 0.2638], ["H", 0.0, 0.3333, 0.2638], ["Hf", 0.0643, 0.9378, 0.7682], ["O", 0.8476, 0.7274, 0.6518], ["O", 0.4167, 0.9945, 0.9132], ["O", 0.8929, 0.2524, 0.7028], ["O", 0.7873, 0.6613, 0.852], ["Hf", 0.6912, 0.2273, 0.6948], ["O", 0.6911, 0.9781, 0.8254], ["O", 0.8256, 0.6397, 0.9607], ["O", 0.3949, 0.4297, 0.8075], ["Nb", 0.9672, 0.8614, 0.6842], ["O", 0.5104, 0.2299, 0.807], ["O", 0.2534, 0.6893, 0.8348], ["O", 0.4414, 0.3685, 0.7019], ["O", 0.3434, 0.4711, 0.7458], ["Nb", 0.2219, 0.5541, 0.7471], ["O", 0.0042, 0.0235, 0.9625], ["O", 0.1641, 0.001, 0.6959], ["O", 0.4027, 0.995, 0.8528], ["O", 0.6018, 0.0037, 0.7071], ["O", 0.3207, 0.8336, 0.6976], ["O", 0.6059, 0.1238, 0.7613], ["O", 0.5526, 0.7324, 0.7851], ["O", 0.6731, 0.3082, 0.6548], ["Hf", 0.3304, 0.008, 0.6718], ["O", 0.3611, 0.7434, 0.7477], ["O", 0.8068, 0.1539, 0.9624], ["O", 0.2129, 0.0034, 0.8054], ["O", 0.0152, 0.5075, 0.6512], ["Nb", 0.636, 0.3017, 0.772], ["Hf", 0.5529, 0.521, 0.8501], ["Nb", 0.1582, 0.2033, 0.8686], ["Nb", 0.1771, 0.1916, 0.9413], ["O", 0.3499, 0.6798, 0.9644], ["Hf", 0.4278, 0.9534, 0.7403], ["O", 0.0306, 0.1382, 0.9106], ["Nb", 0.8726, 0.6084, 0.8174], ["O", 0.4551, 0.1296, 0.7073], ["O", 0.1643, 0.3321, 0.6519], ["Hf", 0.5146, 0.8294, 0.6788], ["O", 0.4628, 0.3135, 0.7604], ["Hf", 0.3221, 0.8106, 0.9381], ["O", 0.1579, 0.8263, 0.6508], ["Hf", 0.1035, 0.4676, 0.8297], ["O", 0.7962, 0.84, 0.9017], ["O", 0.1596, 0.5025, 0.7868], ["Hf", 0.6236, 0.1428, 0.9352], ["O", 0.6954, 0.5902, 0.7466], ["Hf", 0.8829, 0.6039, 0.739], ["O", 0.9499, 0.0329, 0.858], ["Hf", 0.5292, 0.5495, 0.7704], ["Nb", 0.8909, 0.0731, 0.8202], ["O", 0.3838, 0.8901, 0.7957], ["O", 0.2079, 0.5119, 0.7009], ["O", 0.9627, 0.6742, 0.6952], ["O", 0.6637, 0.531, 0.8076], ["Hf", 0.946, 0.8419, 0.8761], ["Nb", 0.9867, 0.1757, 0.6812], ["O", 0.9995, 0.5116, 0.9642], ["Nb", 0.2559, 0.8746, 0.8274], ["O", 0.3075, 0.1511, 0.9638], ["O", 0.1921, 0.1687, 0.7662], ["Hf", 0.8173, 0.9833, 0.9308], ["Nb", 0.9897, 0.6318, 0.9322], ["O", 0.1732, 0.0185, 0.8748], ["O", 0.5719, 0.5143, 0.8936], ["O", 0.1649, 0.2469, 0.7044], ["O", 0.1742, 0.3359, 0.9636], ["O", 0.6598, 0.3208, 0.9633], ["O", 0.1721, 0.8185, 0.9632], ["O", 0.7073, 0.0579, 0.9096], ["O", 0.499, 0.6661, 0.8481], ["O", 0.1483, 0.1908, 0.8249], ["O", 0.4922, 0.9894, 0.9655], ["O", 0.51, 0.4836, 0.9619], ["O", 0.7281, 0.3715, 0.7268], ["O", 0.337, 0.167, 0.6489], ["O", 0.5693, 0.2679, 0.909], ["O", 0.1558, 0.3773, 0.8648], ["O", 0.2641, 0.9876, 0.7476], ["O", 0.4725, 0.4959, 0.6495], ["O", 0.89, 0.9836, 0.6976], ["Hf", 0.3023, 0.1942, 0.7257], ["O", 0.3304, 0.6793, 0.6514], ["O", 0.8254, 0.4517, 0.7813], ["Nb", 0.358, 0.4629, 0.6843], ["O", 0.0444, 0.7782, 0.8385], ["O", 0.9168, 0.9726, 0.7893], ["O", 0.9349, 0.4954, 0.8366], ["O", 0.0192, 0.8025, 0.9128], ["Hf", 0.4982, 0.8035, 0.8187], ["Hf", 0.6393, 0.4699, 0.9303], ["O", 0.8497, 0.1627, 0.6498], ["O", 0.0617, 0.5747, 0.7317], ["O", 0.1644, 0.6601, 0.9143], ["Hf", 0.1307, 0.6382, 0.6837], ["O", 0.4902, 0.652, 0.6981], ["O", 0.9426, 0.2622, 0.8153], ["O", 0.9783, 0.7235, 0.7819], ["O", 0.2976, 0.2479, 0.9068], ["O", 0.3809, 0.2776, 0.8531], ["O", 0.6847, 0.8476, 0.9626], ["Hf", 0.3925, 0.1274, 0.8844], ["O", 0.8329, 0.5017, 0.9113], ["Nb", 0.327, 0.2315, 0.8018], ["O", 0.9519, 0.8312, 0.7318], ["O", 0.6569, 0.8451, 0.6496], ["O", 0.4928, 0.9902, 0.6498], ["O", 0.0143, 0.0152, 0.6502]]}, "definitions": "The barrier for holes is the channel's valence edge less the insulator's, and that for electrons is the insulator's conduction edge less the channel's. By our own rule, the glass's valence edge passes over one filled level for every 20 anions, which in oxides usually puts it 0.2 to 0.7 eV under the highest, and with nitrogen can put it further. Its conduction edge passes over up to as many empty levels that are spread over fewer than ten atoms.", "run_times": ["r²SCAN and HSE06 on the channel's crystal (8 atoms): 8 s on 16 vCPUs (Intel Xeon).", "melt, quench and vibrations of the glass with PET-MAD, 6 runs (96 atoms): 1,964 to 2,461 s each on 4 vCPUs (AMD EPYC).", "r²SCAN relaxation of the glass in the DFT code, 6 runs (96 atoms): 124 to 821 s each on 16 vCPUs (AMD EPYC).", "levels of the glass in the DFT code, once with HSE06 and twice with dielectric-dependent PBE0, 6 runs (96 atoms): 454 to 756 s each on 16 vCPUs (AMD EPYC, Intel Xeon).", "melt and quench of the insulator on the channel with PET-MAD, 10 runs (276 atoms): 1,197 to 3,746 s each on 16 vCPUs (AMD EPYC, Intel Xeon).", "r²SCAN relaxation of the stack in the DFT code, 10 runs (372 atoms): 274 to 1,148 s each on 16 vCPUs (AMD EPYC, Intel Xeon)."]}